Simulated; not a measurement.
{"formula": "ScV2Ru5B2", "space_group": "Cmmm", "property": "relaxed structure and formation energy", "method": {"name": "r²SCAN", "program": "dft", "known_error": "On magnetic metals in our tests, it missed measured formation enthalpies by 0.08 eV per atom and volumes by 2% on average. Its competing phases and elements may have used any of our builds. Put on one zero, their energies agreed within 0.13 meV per atom in nine of ten, but about one magnetic run in fifty ended in another state."}, "notes": ["A learned potential took the relaxation's first steps, and DFT finished it. No distortion of lower symmetry was looked for, except any that an order of spins or orbitals brings, so the crystal may be unstable against one.", "The hull is built from a list of measured and predicted phases of these elements, in the same method. Most of those were relaxed by a learned potential and then loosely by DFT, which in a few left the potential's cell as it was.", "In our tests the cohesive energies of 22 transition metals missed by 0.4 eV per atom on average, and a compound carries its elements' errors in proportion.", "The states at the Fermi level are averaged over about 0.1 eV.", "A label such as V1 counts that element's sites, in the structure's order.", "Our list of phases has no other structure of this formula, so none was compared."], "caution": "Some of these results are doubtful; see the notes after them.", "structure": {"cell": {"a": 13.001, "b": 13.028, "c": 2.958}, "sites": [["Sc", "4g", 0.175, 0, 0], ["V", "4e", 0.25, 0.25, 0], ["V", "4i", 0, 0.3246, 0], ["Ru", "2c", 0.5, 0, 0.5], ["Ru", "2d", 0, 0, 0.5], ["Ru", "8q", 0.1054, 0.1856, 0.5], ["Ru", "8q", 0.1731, 0.3886, 0.5], ["B", "4g", 0.3757, 0, 0], ["B", "4i", 0, 0.1233, 0]], "relaxed_in": "r²SCAN", "before_relaxation": {"source": "a guess, made by putting other elements into another crystal's structure, and relaxing or resizing it with learned potentials", "space_group": "Cmmm", "cell": {"a": 13.02, "b": 13.051, "c": 2.956}, "sites": [["Sc", "4g", 0.1745, 0, 0], ["V", "4e", 0.25, 0.25, 0], ["V", "4i", 0, 0.3254, 0], ["Ru", "2c", 0.5, 0, 0.5], ["Ru", "2d", 0, 0, 0.5], ["Ru", "8q", 0.1048, 0.187, 0.5], ["Ru", "8q", 0.1736, 0.3888, 0.5], ["B", "4g", 0.3756, 0, 0], ["B", "4i", 0, 0.1236, 0]]}}, "values": {"formation_energy_eV_per_atom": -0.535, "energy_above_hull_meV_per_atom": 0, "cohesive_energy_eV_per_atom": 6.26, "band_gap_eV": 0.0, "states_at_fermi_level_per_eV_per_atom": 0.51, "unenhanced_sommerfeld_coefficient_mJ_per_K2_per_mol_of_atoms": 1.2, "density_g_per_cm3": 8.93, "volume_Å3_per_atom": 12.53, "magnetic_order": "antiferromagnetic", "kind_of_order_is_decided_in_this_method": false, "net_moment_μB_per_formula_unit": 0.0, "dimensions_of_bonding": 3, "is_polar": false, "nearest_neighbours_Å": {"Ru–B": 2.17, "V–Ru": 2.53, "Sc–B": 2.61, "V–B": 2.62}, "neighbours": {"Sc": "3 B (1 at 2.61 and 2 at 2.79 Å), 10 Ru (2 at 2.71, 4 at 2.86 and 4 at 2.98 Å), 2 Sc at 2.96 Å and 2 V at 3.40 Å", "V1": "8 Ru (4 at 2.53 and 4 at 2.54 Å), 2 V at 2.96 Å and 2 Sc at 3.40 Å [2 more V at 3.39 Å]", "V2": "3 B (1 at 2.62 and 2 at 2.80 Å), 10 Ru (4 at 2.71, 2 at 2.72 and 4 at 2.82 Å) and 2 V at 2.96 Å", "Ru1": "4 B at 2.19 Å, 6 Ru (4 at 2.68 and 2 at 2.96 Å) and 4 V at 2.72 Å", "Ru2": "4 B at 2.18 Å, 4 Sc at 2.71 Å and 6 Ru (4 at 2.78 and 2 at 2.96 Å)", "Ru3 and Ru4": "2 B at 2.17 Å (86° apart), 4 V at 2.53 to 2.82 Å, 6 Ru at 2.68 to 3.04 Å and 2 Sc at 2.86 to 2.98 Å", "B1": "6 Ru (4 at 2.17 and 2 at 2.19 Å), 1 Sc at 2.61 Å and 2 V at 2.80 Å", "B2": "6 Ru (4 at 2.17 and 2 at 2.18 Å), 1 V at 2.62 Å and 2 Sc at 2.79 Å"}, "lowest_mixture_of_other_formulas": [{"formula": "Sc3V3Ru10B4", "space_group": "Amm2", "share_of_atoms": 0.667, "formation_energy_eV_per_atom": -0.578, "structure_is_by_analogy": true}, {"formula": "VB", "space_group": "Cmcm", "share_of_atoms": 0.133, "formation_energy_eV_per_atom": -0.917, "structure_is_from": "the Materials Project"}, {"formula": "Ru", "share_of_atoms": 0.111}, {"formula": "V3Ru5", "space_group": "Pbam", "share_of_atoms": 0.089, "formation_energy_eV_per_atom": -0.29, "structure_is_by_analogy": true}], "energy_above_that_mixture_meV_per_atom": -1}, "notes_on_the_results": {"notes": ["The formation energy is relative to hcp Sc (ferromagnetic in r²SCAN, unlike the real metal; the moments lower that metal by about 40 meV per Sc atom), bcc V, hcp Ru and α-rhombohedral B.", "The relaxed crystal is itself among the listed phases, one built by analogy with a form of ScNb₂Ru₅B₂.", "The magnetic order is undecided, since the lowest states are too close to rank with confidence. DFT often gives a metal weak moments that the real one lacks, so this one's may not be real."]}, "run_times": {"relaxation_and_ground_state": ["The learned potential PET-OMat, first guess at the structure, which DFT may not use (20 atoms): 10 s on 4 vCPUs (AMD EPYC).", "r²SCAN single point, 2 runs (20 atoms): 28 s (126 k-points, light settings) and 29 s (40 k-points, spin-polarised) on 4 vCPUs (AMD EPYC).", "r²SCAN single point, 11 runs (spin-polarised): from 12 s (20 atoms, 128 k-points, light settings) to 54 s (40 atoms, 64 k-points, light settings) on 16 vCPUs, summing to 5.0 min.", "r²SCAN relaxation (20 atoms, 144 k-points, spin-polarised, 5 steps): 31 s on 16 vCPUs (Intel Xeon).", "r²SCAN single point, 7 runs (spin-polarised, light settings): from 62 s (40 atoms, 64 k-points) to 3.9 min (80 atoms, 32 k-points) on 16 vCPUs, summing to 12 min.", "r²SCAN single point with band energies (20 atoms, 360 k-points, bands at 163 k-points, spin-polarised): 95 s on 16 vCPUs (AMD EPYC).", "Together these used 5.2 vCPU-hours."]}}